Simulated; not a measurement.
{"formula": "ZrSn(PO4)2", "space_group": "C2/m", "property": "phonon spectrum", "method": {"name": "harmonic phonons by finite displacements in r²SCAN", "program": "Our DFT code for the forces and phonopy 4.13 for the interpolation, with our own scripts for the force constants and sums", "known_error": "In our tests of r²SCAN, 11 of 136 crystals with a measured structure had an imaginary mode, and in 7 crystals whose lowest mode was at 20i to 73i cm⁻¹, VASP's lay within 9 cm⁻¹ of it."}, "notes": ["The force constants are from frozen waves at 10 distinct wavevectors, on a superlattice that is at least 10 Å across.", "The LO–TO splitting is from Born charges and ε∞ found by perturbation theory in our DFT code with r²SCAN.", "The zone's boundary is listed only where a wave doubles the cell.", "The dispersion's lines are in the reciprocal axes of the conventional cell, and run from Γ up to the wave that doubles the primitive cell. A point with * is interpolated, which is least sure for the lowest branches, and can make a real mode imaginary. At ζ = 0 the longitudinal modes have their shift for that direction. A mode with * that lies below the lowest calculated one may be the interpolation's own error.", "A negative frequency is an imaginary one.", "Wavevectors q are in the reciprocal axes of the conventional cell.", "The values leave out spin–orbit coupling.", "The remaining notes are on the crystal's structure and ground state.", "The gap in r²SCAN is typically 20 to 30% too narrow, by our tests."], "caution": "Some of these results are doubtful; see the notes after them.", "structure": {"cell": {"a": 8.357, "b": 5.371, "c": 7.499, "beta": 89.8}, "sites": [["Zr", "2a", 0, 0, 0], ["Sn", "2c", 0, 0, 0.5], ["P", "4i", 0.356, 0, 0.77], ["O", "4i", 0.2334, 0, 0.923], ["O", "4i", 0.2837, 0, 0.5866], ["O", "8j", 0.0373, 0.2647, 0.2038]], "relaxed_in": "r²SCAN", "starting_structure": "a calculated one from the Alexandria database"}, "values": {"has_imaginary_modes": true, "most_imaginary_frequency_cm-1": -104, "most_imaginary_at": "q = (0, 1/2, 0)", "highest_frequency_cm-1": 1185, "optical_frequencies_at_gamma_cm-1": [-86, 20, 42, 89, 118, 125, 130, 157, 179, 210, 234, 252, 258, 333, 345, 382, 404, 406, 448, 515, 535, 555, 558, 615, 637, 916, 937, 938, 966, 1008, 1037, 1091, 1184], "frequencies_at_zone_boundary_cm-1": {"q = (1/2, 1/2, 0)": [-97, -45, 24, 65, 93, 98, 117, 143, 158, 164, 190, 201, 215, 234, 269, 271, 285, 322, 372, 395, 419, 470, 519, 544, 569, 571, 622, 626, 934, 946, 952, 1003, 1007, 1105, 1124, 1146], "q = (1, 0, 0)": [-70, -50, 9, 58, 71, 73, 95, 131, 168, 172, 172, 203, 229, 243, 245, 266, 290, 305, 391, 415, 421, 438, 528, 546, 551, 562, 637, 640, 919, 943, 974, 992, 1000, 1113, 1116, 1144], "q = (1/2, 1/2, 1/2)": [-63, 48, 62, 78, 94, 109, 128, 147, 162, 168, 186, 191, 196, 236, 262, 269, 273, 335, 381, 388, 442, 453, 518, 544, 557, 582, 621, 627, 935, 950, 963, 995, 1005, 1076, 1136, 1142], "q = (0, 0, 1/2)": [-44, -23, 51, 58, 62, 83, 105, 119, 139, 158, 172, 192, 198, 223, 251, 271, 326, 392, 399, 418, 418, 436, 520, 533, 554, 560, 632, 644, 920, 934, 940, 962, 1026, 1033, 1169, 1184], "q = (1, 0, 1/2)": [-41, -21, 59, 68, 84, 102, 110, 118, 137, 168, 197, 210, 211, 246, 254, 254, 275, 320, 381, 409, 431, 449, 525, 547, 548, 565, 620, 654, 924, 939, 973, 993, 1005, 1115, 1118, 1122]}, "dispersion_cm-1": {"(ζ, 0, 0)": {"ζ = 0": [-34, 0, 0, 0, 20, 60, 89, 120, 125, 130, 157, 179, 210, 252, 258, 289, 345, 356, 404, 406, 411, 448, 535, 535, 555, 558, 615, 637, 916, 938, 966, 977, 1037, 1065, 1145, 1184], "ζ = 1/2": [-51, 13, 55, 59, 69, 85, 91, 113, 123, 165, 186, 192, 211, 233, 265, 280, 285, 336, 396, 411, 424, 445, 529, 542, 553, 560, 619, 647, 918, 941, 966, 987, 1015, 1086, 1138, 1162], "ζ = 1": [-70, -50, 9, 58, 71, 73, 95, 131, 168, 172, 172, 203, 229, 243, 245, 266, 290, 305, 391, 415, 421, 438, 528, 546, 551, 562, 637, 640, 919, 943, 974, 992, 1000, 1113, 1116, 1144]}, "(0, ζ, 0)": {"ζ = 0": [-86, 0, 0, 0, 42, 53, 91, 118, 125, 130, 163, 179, 210, 234, 258, 332, 333, 345, 382, 406, 419, 448, 515, 535, 558, 562, 615, 637, 937, 938, 966, 1008, 1037, 1085, 1091, 1184], "ζ = 1/2": [-104, 22, 42, 79, 84, 111, 126, 145, 158, 164, 188, 199, 211, 228, 270, 272, 283, 320, 376, 395, 420, 471, 516, 545, 565, 577, 618, 630, 936, 941, 958, 1001, 1013, 1101, 1119, 1150], "ζ = 7/12*": [-105, 26, 37, 66, 82, 109, 137, 151, 155, 179, 189, 192, 209, 238, 261, 266, 285, 317, 375, 396, 419, 469, 518, 542, 564, 578, 620, 633, 932, 942, 962, 1000, 1009, 1104, 1123, 1142], "ζ = 1": [-70, -50, 9, 58, 71, 73, 95, 131, 168, 172, 172, 203, 229, 243, 245, 266, 290, 305, 391, 415, 421, 438, 528, 546, 551, 562, 637, 640, 919, 943, 974, 992, 1000, 1113, 1116, 1144]}, "(0, 0, ζ)": {"ζ = 0": [-54, 0, 0, 0, 20, 89, 116, 125, 130, 157, 176, 179, 210, 241, 252, 258, 345, 381, 404, 406, 410, 448, 518, 535, 555, 558, 637, 640, 916, 937, 938, 966, 1023, 1037, 1168, 1184], "ζ = 1/4*": [-48, 8, 32, 40, 55, 76, 116, 117, 128, 170, 176, 178, 202, 238, 246, 267, 335, 386, 403, 410, 415, 443, 519, 534, 554, 559, 634, 643, 918, 936, 939, 964, 1025, 1035, 1169, 1184], "ζ = 1/2": [-44, -23, 51, 58, 62, 83, 105, 119, 139, 158, 172, 192, 198, 223, 251, 271, 326, 392, 399, 418, 418, 436, 520, 533, 554, 560, 632, 644, 920, 934, 940, 962, 1026, 1033, 1169, 1184]}}, "density_of_states": {"bin_width_cm-1": 100, "percent_of_modes": [12, 18, 13, 8, 7, 11, 6, 0, 0, 11, 5, 6], "percent_imaginary": 3.7}, "mean_frequency_cm-1": null, "zero_point_energy_meV_per_atom": null, "vibrational_entropy_J_per_K_mol_atoms": null, "isochoric_heat_capacity_J_per_K_mol_atoms": null}, "ground_state": {"method": "r²SCAN", "program": "our DFT code", "energy_above_hull_meV_per_atom": 59, "magnetic_order": "none"}, "notes_on_the_results": {"notes": ["There are imaginary modes at 10 of the 10 wavevectors that were calculated. The lowest calculated mode is 104i cm⁻¹ at q = (0, 1/2, 0). It has 52% of its kinetic energy on O and 37% on Sn. O moves furthest. So the crystal would distort at 0 K, unless zero-point motion prevents it. Heat can make such a structure stable, which harmonic phonons can't show.", "The optical frequencies at Γ are without the shift of the longitudinal modes, which takes none above the highest.", "The sums over the modes don't count as values, since they need every mode to be real. With every imaginary mode, which is 3.7% of all, taken as a real one of the same size, the sums over the zone give a mean frequency of 451 cm⁻¹, a zero-point energy of 83.9 meV per atom, and at 298 K an entropy of 21.1 and a heat capacity of 17.0 J/(K·mol of atoms). The lowest gap in the spectrum runs from 471 to 512 cm⁻¹."]}, "run_times": {"this_property": ["Our DFT code, r²SCAN single point, 101 runs: from 10 s (12 atoms, 64 k-points) to 32 s (24 atoms, 32 k-points) on 4 vCPUs (AMD EPYC), summing to 37 min.", "Our DFT code, r²SCAN single point, 41 runs (48 atoms, 16 k-points): 12 to 22 s each on 16 vCPUs (AMD EPYC), summing to 11 min.", "Our DFT code, r²SCAN DFPT permittivity and Born charges with their ground state (12 atoms, 48 k-points, further k-points of its own for the field's response): 15 s on 16 vCPUs (AMD EPYC).", "phonopy, phonon spectrum and thermal properties from given force constants (12 atoms): 4 s on 4 vCPUs (AMD EPYC).", "phonopy, phonon density of states from given force constants (12 atoms): 2 s on 4 vCPUs (AMD EPYC).", "phonopy, phonon dispersion from given force constants (12 atoms): 2 s on 4 vCPUs (AMD EPYC).", "Together these used 5.4 vCPU-hours."]}}